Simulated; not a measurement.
{"formula": "AuInSnSe3", "space_group": "Cmcm", "property": "Mössbauer parameters", "of": {"nucleus": "119Sn"}, "method": {"name": "r²SCAN+rVV10", "program": "dft", "known_error": "In our tests its isomer shifts missed 27 measured ones by 0.12 mm/s on average, and its splittings were typically a quarter off, and too large for tin(II)."}, "notes": ["The parameters are for atoms at rest. Velocities are for the γ ray of 23.87 keV. The splitting has the sign of eQVzz, for the excited level's tabulated quadrupole moment Q of −132 mb (Stone, IAEA, INDC(NDS)-0833, 2021).", "The isomer shift is against CaSnO₃ or SnO₂, from the density at the nucleus by a straight line that is fitted to the measured shifts of 27 sites. How well it ranks similar crystals hasn't been tested.", "Spin–orbit coupling is left out, which can move the gradients at and beside Au, In and Sn. In our tests it moved some heavy elements' by next to nothing, and Bi's in Bi₂Se₃ by over half."], "caution": "The crystal's structure or ground state is in some doubt; see the notes after the results.", "structure": {"cell": {"a": 3.977, "b": 14.093, "c": 10.732}, "sites": [["Au", "4c", 0, 0.339, 0.25], ["In", "4a", 0, 0, 0], ["Sn", "4c", 0, 0.6898, 0.25], ["Se", "4c", 0, 0.0508, 0.25], ["Se", "8f", 0, 0.3671, 0.0232]], "relaxed_in": "r²SCAN+rVV10", "starting_structure": "a calculated one from the Open Quantum Materials Database"}, "values": {"sites": {"Sn": {"isomer_shift_mm_per_s": 3.21, "quadrupole_splitting_mm_per_s": -1.42, "Vzz_1e21_V_per_m2": 16.6, "asymmetry": 0.47, "Vzz_axis": "along c"}}}, "ground_state": {"method": "r²SCAN+rVV10", "program": "dft", "energy_above_hull_meV_per_atom": 29, "magnetic_order": "none"}, "notes_on_the_results": {"notes": ["By Löwdin's projections, Sn's valence shell holds 1.82 s and 1.90 p electrons, of which the p orbital along the axis of Vzz holds 0.52 electrons, and the two across it 0.69 each on average. These counts move charge from anions to cations, so they compare only between sites with like neighbours, and to about 0.03 electron. In our tests an imbalance of under 0.2 electron followed the gradient poorly. In a few test crystals an s electron was worth about +3.6 mm/s of shift, and a p electron −0.4.", "The remaining notes are on the crystal's structure and ground state.", "In r²SCAN+rVV10, a gap as narrow as this crystal's is often half the real one, or less."]}, "run_times": {"this_property": ["r²SCAN+rVV10 single point with electric field gradients (12 atoms, 144 k-points): 28 s on 4 vCPUs (AMD EPYC).", "r²SCAN+rVV10 single point (12 atoms, 144 k-points): 41 s on 4 vCPUs (AMD EPYC).", "Together these used 4.6 vCPU-minutes."]}}